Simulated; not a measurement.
{"film": "amorphous In–Ga–Zn oxide (In:Ga:Zn = 10:1:1)", "defect": "an oxygen vacancy", "method": "Plane-wave PAW DFT in VASP 6.6.1, with the potentials In_d, Ga_d_GW, Zn, O and H, at 450 eV, in a periodic amorphous cell of about 72 metal atoms, made self-consistent at the one k-point (¼, ¼, ¼). Each run begins with a rough one in PBEsol, which in a charged cell gives a BRMIX warning, as it starts from neutral atoms. Every run is a single point at a structure that r²SCAN relaxed in our DFT code, in a cell that a learned potential had quenched. A defect's structure is a minimum from a search about one site. It needn't be the lowest there, nor its charge the stable one. The cell has one defect for about 100 O, and a uniform background cancels any charge. Its O are matched to the perfect film's by the least movement, which also names any vacant site, and a distance from the defect is from the nearest of that site and its H. r²SCAN and LAK are meta-GGAs, and HSE06 is a screened hybrid. A shift is a core electron's binding energy, as XPS sees it, less its element's mean in the perfect cell. An initial-state shift has no hole, and is that of the depth of r²SCAN's 1s level, for the metals too. A shift with the hole comes from the cost in total energy of taking an electron from one atom's O 1s, In 3d, Ga 2p or Zn 2p shell and out of the cell, while the valence electrons relax, without spin, and the atoms and the other core electrons are held. That cost less the 1s level's depth is set against its mean over eight O, or two atoms of that metal, drawn at random from the perfect cell, and the difference is added to the initial-state shift. A defect's cell is aligned with the perfect one on the levels of the half of the atoms that lie furthest from the defect. The atoms described are any hydroxyl's O, the nearest metal to any H on metal and, where electrons are trapped, the nearby metal or pair of metals whose spheres gain most s electrons in r²SCAN. Beside an H, those must also match the metals that hold the electrons in our DFT code. If that leaves no O or no metal, the most changed one is added, which is that within 4 Å whose 1s level the defect moves most, up or down. In, Ga and Zn count as bonded to O within 2.65, 2.35 and 2.5 Å, and to H within 2.45, 2.2 and 2.25, and H to O within 1.3.", "film's_making": "The film is modelled by 7 cubic, periodic and stoichiometric cells of 177 atoms, with no surface and no hydrogen of their own. A learned potential cooled each from a melt, at 30 K/ps from 1,900 to 700 K, at no pressure. Most compositions were cooled more slowly, but those like this one then tend to crystallise. 1 more of this film's cells was dropped for beginning to crystallise. r²SCAN relaxed the cells to zero pressure, though a cube keeps a shear stress of about 1 GPa, and aged them: it put a vacancy (neutral, and +2) or a proton at each O, or a hydride beside each metal atom, relaxed, undid that and relaxed again, and kept any form that was over 0.04 eV lower with no O–O or metal–metal bond. A wider search can still find lower ones. A sputtered or ALD film isn't made so, and its structure may differ.", "known_errors": "An initial-state shift can have the wrong sign beside a defect: in our first 450 or so defects, r²SCAN's hole added 0.4 to 1.0 eV at a hydroxyl, and took 0.3 to 1.0 eV from a metal with trapped electrons, 0.2 ± 0.1 from a hydride's metal and 0.1 ± 0.2 from an O beside a vacancy. Beside a charged defect that was alone, with no free carriers, the shifts would be roughly 0.2 eV higher for each positive charge and lower for each negative one, which can be 100% of them, and that isn't added. The few drawn atoms leave the zero of the shifts with a hole unsure by about 0.04 eV, or 8% of a shift of 0.5 eV. In five defects' cells, a cutoff of 600 eV or four k-points moved r²SCAN's shifts by at most 0.01 eV, or 2% of their mean size. Between gases, such shifts were within about 5% of those of PySCF with all electrons, though each metal had only two or three gases. No larger cell was tried, and no second code has repeated a film.", "lab_check": "Against hydroxyls' measured O 1s shifts in eight crystalline hydroxides and oxyhydroxides, r²SCAN's were 14% (0.16 eV) off on average, mostly too small, which passes our bar of 25%. LAK's and HSE06's were 12% off. In amorphous InGaZnO₄, ZnGa₂O₄ and ZnAl₂O₄, seven separations of O 1s from a metal's line, less the same in that metal's own oxide, were 92% (0.23 eV) off in r²SCAN, which misses that bar, though the sources themselves scatter by 0.1 to 0.3 eV. The shifts of metal–metal bonds in GaSe and InSe had the right sign and were 33% too small, but are too few for a test. No shift at a vacancy or a hydride was checked.", "series": "XPS shifts: oxygen vacancies in amorphous In–Ga–Zn oxide (In:Ga:Zn = 10:1:1)", "cell": {"name": "cell 1, site 137", "atoms_with_no_defect": "In60 Ga6 Zn6 O105", "side_Å": 13.34, "film's_density_g/cm³": 6.57}, "charge": "+2", "metals_about_the_vacant_site_in_the_perfect_film": "In3Zn", "atoms_within_4_Å_of_the_defect_or_described_below,_by_their_numbers_in_this_cell,_xyz_in_Å": "the vacant site: 0.00 0.00 0.00; O 115: -1.33 1.66 -0.88; In 31: -1.83 1.23 1.07; O 136: -1.58 -0.77 1.74; In 55: 0.26 -1.67 1.85; In 5: 2.39 0.88 0.63; Zn 67: -1.37 0.44 -2.33; O 175: 2.45 -0.16 -1.21; O 105: 2.12 -0.98 1.46; O 169: 0.58 -2.93 0.00; O 73: 1.56 2.64 -0.14; O 131: -0.25 2.34 2.04; In 4: 1.89 -2.18 -1.56; O 167: 0.12 -0.27 -3.36; In 12: -0.09 3.22 -1.42; O 92: -3.07 -0.61 -2.06; In 40: 2.07 0.73 -3.06; O 86: 0.21 -0.44 3.84; O 111: -3.78 0.56 0.73", "atoms": [{"line": "O 1s of atom 86", "is": "the most changed O within 4 Å", "neighbours_(and_how_many_O_each_metal_has)": "In at 2.15 Å (6 O), In at 2.22 Å (6 O), In at 2.26 Å (6 O), In at 2.34 Å (5 O)", "from_the_defect_Å": 3.87, "in_the_perfect_film": "In at 2.14 Å (6 O), In at 2.17 Å (6 O), In at 2.20 Å (6 O)", "moved_from_there_Å": 0.13, "initial-state_shift_in_r²SCAN_eV": 0.18, "of_which_the_change_from_the_perfect_film_eV": 0.42, "shift_with_the_hole_eV": {"r²SCAN": 0.01, "LAK": 0.02, "HSE06": -0.01}}, {"line": "In 3d of atom 55", "is": "the most changed metal within 4 Å", "neighbours": "O at 2.01, 2.05, 2.08, 2.26 and 2.34 Å; nearest metal In at 3.27 Å", "from_the_defect_Å": 2.51, "in_the_perfect_film": "O at 2.06, 2.07, 2.16, 2.19 and 2.21 Å; nearest metal In at 3.22 Å", "moved_from_there_Å": 0.35, "initial-state_shift_in_r²SCAN_eV": 0.14, "of_which_the_change_from_the_perfect_film_eV": 0.3, "shift_with_the_hole_eV": {"r²SCAN": 0.19, "LAK": 0.18, "HSE06": 0.19}}], "other_atoms_within_4_Å": {"columns": "the atom (and its neighbours), its distance from the defect in Å, its initial-state shift in r²SCAN, and the change in that from the perfect film, in eV", "rows": ["O 115 (In2Zn, was In3Zn) 2.30 0.19 0.08", "In 31 (5 O, was 6 O) 2.45 -0.02 0.20", "O 136 (In4) 2.47 0.19 0.37", "In 5 (5 O, was 6 O) 2.63 -0.34 0.04", "Zn 67 (4 O) 2.74 0.25 0.00", "O 175 (In3, was In4) 2.74 -0.12 -0.17", "O 105 (In3) 2.76 -0.09 0.31", "O 169 (In4) 2.99 0.12 -0.10", "O 73 (In4) 3.06 -0.19 -0.04", "O 131 (In4) 3.12 0.28 0.23", "In 4 (5 O) 3.28 -0.13 -0.25", "O 167 (In3Zn) 3.37 -0.12 -0.12", "In 12 (5 O) 3.52 -0.11 -0.07", "O 92 (In3Zn) 3.74 0.38 0.11", "In 40 (6 O) 3.76 -0.06 -0.25", "O 111 (In3Zn) 3.89 -0.21 0.10"]}, "initial-state_shifts_in_r²SCAN_of_the_cell's_104_O": {"mean_change_from_the_perfect_film_of_the_11_within_4_Å_eV": 0.11, "greatest_eV": {"here": 0.79, "at_the_same_sites_in_the_perfect_film": 0.82}, "number_over_+0.8_eV": {"here": 0, "at_the_same_sites_in_the_perfect_film": 1}}, "rough_addition_to_the_shifts_beside_the_defect_if_it_were_alone,_with_no_background_or_free_carriers,_as_a_point_charge_in_the_film's_calculated_static_permittivity_eV": 0.34, "mean_seconds_for_one_hole_on_16_vCPUs,_with_the_last_two_starting_from_r²SCAN's_orbitals": {"the start in PBEsol": 220, "r²SCAN": 342, "LAK": 425, "HSE06": 2262}, "run_times": ["r²SCAN ground state, with core levels and field gradients, in VASP, 2 runs (176 to 177 atoms): 693 to 739 s each on 16 vCPUs (AMD EPYC).", "single points with a core hole in r²SCAN, then LAK, then HSE06, in VASP, 2 runs (176 atoms): 3,056 to 3,443 s each on 16 vCPUs (Intel Xeon).", "LAK ground state, with core levels and field gradients, in VASP (176 atoms): 750 s on 16 vCPUs (Intel Xeon).", "HSE06 ground state, with core levels and field gradients, in VASP (176 atoms): 3,355 s on 16 vCPUs (Intel Xeon)."]}